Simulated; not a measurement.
{"formula": "Ba3SrNb2O9", "space_group": "P-3m1", "property": "surface energy and band edges", "of": {"face": "(0 1 -1 1)", "terminations": ["half a plane of BaO, with Ba at 0.15 Å beneath it as cut", "half a plane of BaO, with Ba at 0.16 Å beneath it as cut"]}, "method": {"name": "r²SCAN on a slab", "program": "dft"}, "notes": ["The cut leaves half of one plane on each side, and a face that ends in a whole plane can have very different values.", "The cut breaks 20.0 Ba–O (2.85 to 2.98 Å), 3.6 Sr–O (2.39 Å) and 1.8 Nb–O (2.15 Å) bonds per nm², besides 10.9 Ba–O (3.49 Å) contacts, for the two new faces together.", "The slab's two sides differ, so its energy and stress are their means, and any pair of numbers is in the order of the terminations.", "The slab is bare and stoichiometric. A learned potential (PET-OMat) chose its cut and starting positions, from which r²SCAN relaxed it, with its middle held.", "The remaining notes are on the crystal's structure and ground state.", "A real form can lie above another if it is made at high pressure or temperature. DFT can also misrank two forms, as r²SCAN puts rutile above anatase, and hcp Co above bcc.", "In a wide-gap oxide of Ti, V, Nb, Ta, Mo or W, the gap in r²SCAN is typically 0 to 15% below the measured edge of absorption, by our tests."], "caution": "Some of these results are doubtful; see the notes after them.", "values": {"mean_surface_energy_J_per_m2": null, "ionisation_energy_eV": null, "electron_affinity_eV": null}, "structure": {"cell": {"a": 5.958, "c": 7.643}, "sites": [["Ba", "1a", 0, 0, 0], ["Ba", "2d", "1/3", "2/3", 0.2972], ["Sr", "1b", 0, 0, 0.5], ["Nb", "2d", "1/3", "2/3", 0.8322], ["O", "3e", 0.5, 0, 0], ["O", "6i", 0.1771, 0.8229, 0.7023]], "relaxed_in": "r²SCAN", "starting_structure": "a calculated one from the Materials Project", "slab": {"atoms": 90, "thickness_A": 12.8, "surface_cell": {"a": 9.69, "b": 11.92, "gamma": 72.1}}}, "ground_state": {"method": "r²SCAN", "program": "dft", "energy_above_hull_meV_per_atom": 8, "magnetic_order": "none"}, "notes_on_the_results": {"notes": ["More than 3.5 Å below the face, neighbouring atoms move 1.1 Å against each other as the slab relaxes, so it may no longer be a piece of this crystal. So its figures are unreliable, and none is given as a value.", "The remaining notes are on the crystal's structure and ground state.", "The crystal lies 8 meV per atom above another structure of this formula, a measured one (COD 2020161) in space group P6_3/m."], "on_the_method": {"known_error": "None applies, since it gives no value."}}, "run_times": {"this_property": ["The learned potential PET-OMat, first guess at the structure, which DFT may not use (15 atoms): 10 s on 4 vCPUs (Intel Xeon).", "The learned potential PET-OMat, screening and relaxations of candidate slabs, 3 runs (at most 128 atoms): from 2.9 min (1 face) to 18 min (12 faces) on 16 vCPUs (AMD EPYC), summing to 28 min.", "r²SCAN relaxation in a fixed cell, 9 runs (cell with vacuum): from 18 s (45 atoms, 9 k-points, 7 steps) to 99 s (150 atoms, 3 k-points, 9 steps) on 16 vCPUs (AMD EPYC), summing to 8.9 min.", "r²SCAN single point, 14 runs (cell with vacuum): from 20 s (45 atoms, 9 k-points) to 2.7 min (150 atoms, 6 k-points) on 16 vCPUs (AMD EPYC), summing to 13 min.", "r²SCAN single point, 5 runs: from 12 s (15 atoms, 64 k-points) to 49 s (30 atoms, 48 k-points) on 4 vCPUs (AMD EPYC), summing to 2.2 min.", "r²SCAN single point with band energies, 4 runs (cell with vacuum): from 84 s (90 atoms, 8 k-points, bands at 18 k-points) to 4.2 min (150 atoms, 8 k-points, bands at 13 k-points) on 16 vCPUs (AMD EPYC), summing to 9.6 min.", "r²SCAN single point with band energies (15 atoms, 36 k-points, bands at 1 k-point): 7 s on 4 vCPUs (AMD EPYC).", "HSE06 single point with band energies (15 atoms, 36 k-points, bands at 1 k-point): 15 s on 16 vCPUs (AMD EPYC).", "HSE06 single point, 3 runs (cell with vacuum): from 97 s (45 atoms, 9 k-points) to 3.3 min (90 atoms, 3 k-points) on 16 vCPUs (AMD EPYC), summing to 7.2 min.", "Together these used 18 vCPU-hours.", "These runs were for 5 cuts of its faces together."]}}